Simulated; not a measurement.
{"film": "amorphous InGaZnO₄ of low density (5.53 g/cm³)", "defect": "one added H", "method": "Plane-wave PAW DFT in VASP 6.6.1, with the potentials In_d, Ga_d_GW, Zn, O and H, at 450 eV, in a periodic amorphous cell of about 72 metal atoms, made self-consistent at the one k-point (¼, ¼, ¼). Each run begins with a rough one in PBEsol, which in a charged cell gives a BRMIX warning, as it starts from neutral atoms. Every run is a single point at a structure that r²SCAN relaxed in our DFT code, in a cell that a learned potential had quenched. A defect's structure is a minimum from a search about one site. It needn't be the lowest there, nor its charge the stable one. The cell has one defect for about 100 O, and a uniform background cancels any charge. Its O are matched to the perfect film's by the least movement, which also names any vacant site, and a distance from the defect is from the nearest of that site and its H. r²SCAN and LAK are meta-GGAs, and HSE06 is a screened hybrid. A shift is a core electron's binding energy, as XPS sees it, less its element's mean in the perfect cell. An initial-state shift has no hole, and is that of the depth of r²SCAN's 1s level, for the metals too. A shift with the hole comes from the cost in total energy of taking an electron from one atom's O 1s, In 3d, Ga 2p or Zn 2p shell and out of the cell, while the valence electrons relax, without spin, and the atoms and the other core electrons are held. That cost less the 1s level's depth is set against its mean over eight O, or two atoms of that metal, drawn at random from the perfect cell, and the difference is added to the initial-state shift. A defect's cell is aligned with the perfect one on the levels of the half of the atoms that lie furthest from the defect. The atoms described are any hydroxyl's O, the nearest metal to any H on metal and, where electrons are trapped, the nearby metal or pair of metals whose spheres gain most s electrons in r²SCAN. Beside an H, those must also match the metals that hold the electrons in our DFT code. If that leaves no O or no metal, the most changed one is added, which is that within 4 Å whose 1s level the defect moves most, up or down. In, Ga and Zn count as bonded to O within 2.65, 2.35 and 2.5 Å, and to H within 2.45, 2.2 and 2.25, and H to O within 1.3.", "film's_making": "The film is modelled by 8 cubic, periodic and stoichiometric cells of 168 atoms, with no surface and no hydrogen of their own. A learned potential cooled each from a melt, at 10 K/ps from 1,900 to 700 K, in a swollen box that it then released, which left it less dense, with wider voids. r²SCAN relaxed the cells to zero pressure, though a cube keeps a shear stress of about 1 GPa, and aged them: it put a vacancy (neutral, and +2) or a proton at each O, or a hydride beside each metal atom, relaxed, undid that and relaxed again, and kept any form that was over 0.04 eV lower with no O–O or metal–metal bond. A wider search can still find lower ones. A sputtered or ALD film isn't made so, and its structure may differ.", "known_errors": "An initial-state shift can have the wrong sign beside a defect: in our first 450 or so defects, r²SCAN's hole added 0.4 to 1.0 eV at a hydroxyl, and took 0.3 to 1.0 eV from a metal with trapped electrons, 0.2 ± 0.1 from a hydride's metal and 0.1 ± 0.2 from an O beside a vacancy. Beside a charged defect that was alone, with no free carriers, the shifts would be roughly 0.2 eV higher for each positive charge and lower for each negative one, which can be 100% of them, and that isn't added. The few drawn atoms leave the zero of the shifts with a hole unsure by about 0.04 eV, or 8% of a shift of 0.5 eV. In five defects' cells, a cutoff of 600 eV or four k-points moved r²SCAN's shifts by at most 0.01 eV, or 2% of their mean size. Between gases, such shifts were within about 5% of those of PySCF with all electrons, though each metal had only two or three gases. No larger cell was tried, and no second code has repeated a film.", "lab_check": "Against hydroxyls' measured O 1s shifts in eight crystalline hydroxides and oxyhydroxides, r²SCAN's were 14% (0.16 eV) off on average, mostly too small, which passes our bar of 25%. LAK's and HSE06's were 12% off. In amorphous InGaZnO₄, ZnGa₂O₄ and ZnAl₂O₄, seven separations of O 1s from a metal's line, less the same in that metal's own oxide, were 92% (0.23 eV) off in r²SCAN, which misses that bar, though the sources themselves scatter by 0.1 to 0.3 eV. The shifts of metal–metal bonds in GaSe and InSe had the right sign and were 33% too small, but are too few for a test. No shift at a vacancy or a hydride was checked.", "series": "XPS shifts: added H atoms in amorphous InGaZnO₄ of low density (5.53 g/cm³)", "cell": {"name": "cell 7, site 147", "atoms_with_no_defect": "In24 Ga24 Zn24 O96", "side_Å": 13.14, "film's_density_g/cm³": 5.53}, "charge": "−1", "hydrogen_is": "H on metal", "atoms_within_4_Å_of_the_defect_or_described_below,_by_their_numbers_in_this_cell,_xyz_in_Å": "H 168: 0.00 0.00 0.00; Zn 68: 0.72 -1.14 0.87; Zn 51: 0.68 0.38 -1.52; O 142: -0.39 2.10 -0.95; O 72: -1.15 -1.78 1.71; O 75: -2.75 -0.05 0.05; O 85: -0.37 -1.01 -2.57; O 123: 1.07 -2.55 -0.44; Zn 50: -2.28 1.67 -0.69; O 89: 2.56 -0.11 -1.39; O 147: 1.76 -0.44 2.33; O 125: -0.81 1.31 2.58; Zn 65: -2.27 -2.10 0.14; In 1: -2.43 0.01 2.16; Ga 24: 0.66 0.43 3.48; In 8: -0.17 -3.03 -2.11; O 79: 1.32 3.06 1.69; In 10: 0.83 3.71 -0.25; O 162: 1.22 1.74 -3.18; Ga 34: -0.39 3.12 2.38; In 19: 2.72 -2.09 -2.02", "about_this_form": ["This form came from a search for H on metal, which usually isn't the lowest at this charge: in r²SCAN a hydroxyl beside a metal–metal bond is often lower."], "atoms": [{"line": "O 1s of atom 142", "is": "the most changed O within 4 Å", "neighbours_(and_how_many_O_each_metal_has)": "Zn at 1.95 Å (4 O), Zn at 2.11 Å (4 O), In at 2.11 Å (6 O), In at 2.13 Å (5 O)", "from_the_defect_Å": 2.34, "in_the_perfect_film": "Zn at 1.98 Å (4 O), Zn at 2.00 Å (4 O), In at 2.16 Å (5 O), In at 2.20 Å (6 O)", "moved_from_there_Å": 0.23, "initial-state_shift_in_r²SCAN_eV": -0.17, "of_which_the_change_from_the_perfect_film_eV": -0.4, "shift_with_the_hole_eV": {"r²SCAN": -0.29, "LAK": -0.33, "HSE06": -0.3}}, {"line": "Zn 2p of atom 68", "is": "the nearest metal to an H on metal", "neighbours": "O at 1.92, 1.96 and 2.15 Å; H at 1.61 Å; nearest metal Zn at 2.83 Å", "from_the_defect_Å": 1.61, "in_the_perfect_film": "O at 1.87, 1.92, 2.09 and 2.15 Å; nearest metal In at 3.03 Å", "moved_from_there_Å": 0.72, "initial-state_shift_in_r²SCAN_eV": 0.02, "of_which_the_change_from_the_perfect_film_eV": -0.25, "shift_with_the_hole_eV": {"r²SCAN": -0.36, "LAK": -0.41, "HSE06": -0.42}}], "other_atoms_within_4_Å": {"columns": "the atom (and its neighbours), its distance from the defect in Å, its initial-state shift in r²SCAN, and the change in that from the perfect film, in eV", "rows": ["Zn 51 (4 O and 1 H, was 4 O) 1.71 -0.18 -0.17", "O 72 (In2Zn2) 2.72 0.28 -0.23", "O 75 (InZn3) 2.75 0.24 -0.12", "O 85 (In2Zn) 2.79 -0.41 -0.24", "O 123 (In3Zn) 2.80 -0.27 -0.18", "Zn 50 (4 O) 2.91 0.11 -0.07", "O 89 (InGaZn) 2.91 -0.78 -0.24", "O 147 (GaZn2) 2.95 -0.48 -0.27", "O 125 (InGa2) 3.00 0.41 -0.06", "Zn 65 (4 O) 3.09 0.43 -0.07", "In 1 (5 O) 3.25 0.25 -0.07", "Ga 24 (4 O) 3.56 -0.21 -0.07", "In 8 (5 O) 3.70 -0.05 -0.12", "O 79 (InGa2) 3.73 0.25 -0.05", "In 10 (5 O) 3.81 -0.13 -0.04", "O 162 (In2GaZn) 3.83 -0.04 -0.19", "Ga 34 (4 O) 3.94 0.52 -0.01", "In 19 (6 O) 3.98 0.35 -0.12"]}, "initial-state_shifts_in_r²SCAN_of_the_cell's_96_O": {"mean_change_from_the_perfect_film_of_the_10_within_4_Å_eV": -0.2, "greatest_eV": {"here": 0.58, "at_the_same_sites_in_the_perfect_film": 0.65}, "number_over_+0.8_eV": {"here": 0, "at_the_same_sites_in_the_perfect_film": 0}}, "rough_addition_to_the_shifts_beside_the_defect_if_it_were_alone,_with_no_background_or_free_carriers,_as_a_point_charge_in_the_film's_calculated_static_permittivity_eV": -0.23, "mean_seconds_for_one_hole_on_16_vCPUs,_with_the_last_two_starting_from_r²SCAN's_orbitals": {"the start in PBEsol": 310, "r²SCAN": 551, "LAK": 622, "HSE06": 2884}, "run_times": ["r²SCAN ground state, with core levels and field gradients, in VASP, 2 runs (168 to 169 atoms): 610 to 681 s each on 16 vCPUs (AMD EPYC, Intel Xeon).", "single points with a core hole in r²SCAN, then LAK, then HSE06, in VASP, 2 runs (169 atoms): 3,609 to 5,127 s each on 16 vCPUs (Intel Xeon).", "LAK ground state, with core levels and field gradients, in VASP (169 atoms): 747 s on 16 vCPUs (Intel Xeon).", "HSE06 ground state, with core levels and field gradients, in VASP (169 atoms): 3,085 s on 16 vCPUs (AMD EPYC)."]}